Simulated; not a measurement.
{"film": "amorphous In–Zn oxide (In:Zn = 1:5)", "defect": "a proton", "series": "Protons in whole cells of amorphous In–Ga–Zn oxides, from film to film", "method": "Plane-wave PAW DFT in our DFT code, at the one k-point (¼, ¼, ¼) and at the film's own fixed lattice. r²SCAN found the structures, with the middle of a smooth cutoff at 330 eV in the searches and then at 540 eV. HSE06, DD-PBE0 and HISS are single points at those structures, at 510 eV. DD-PBE0 has 1/ε∞ = 0.253 of exact exchange, by the film's calculated ε∞, and HISS is a double range-separated hybrid. An even number of electrons was relaxed without spin, and then tested for a lower magnetic state in r²SCAN, but not in the hybrids. \"HSE06, relaxed\" has each structure converged again in HSE06. The search alone was at the k-point (½, ½, ½). A site is named by the metals about its O in the perfect film. The proton was relaxed from three starts on every O, and from more on the lower ones, with no anneal of the film. The hydride was relaxed in holes throughout the cell, and again about the lowest. A minimum or a hop wasn't kept if its atoms that move over 0.5 Å are 20 or more, and form a chain across the cell, and so join their own images. A glass can relax for good when it's disturbed. So at low or limiting minima the defect was undone and the film relaxed, and any gain of over 0.05 eV was added back there, and at each minimum that is nearer to that film than to the first. That test can miss a gain, so a low site may still owe some of its depth to one. It can also find a gain that a form hadn't taken, which puts that form too high. H⁻ was also searched at a few single sites of the same cell, at (¼, ¼, ¼) and with its hops. The lowest of those forms count too where, after tests for a chain and for a gain, they lie clearly under the others in r²SCAN or in a hybrid's single point. At −1, H was also searched throughout the cell as a hydroxyl beside two electrons that metals trap, mostly by drawing two metals together as the O between them made way. That search was at (¼, ¼, ¼), and passed over any form whose undoing left the glass itself lower. Each such form has its own correction for images. It had no hops, so how fast it arises is unknown. The table's energies are r²SCAN single points at 540 eV on the search's structures. An O's lowest minimum may also be one that the search for hops came upon, and the low sites were searched hardest. The cell's lowest were relaxed again at 540 eV. A linear fit of ours, of the hybrids' energies to interatomic distances, then picked any further minima of charge +1 that a hybrid might put under the lowest, and up to three of those were converged too. One was passed over if it lay in another relaxed film, or if its own or a neighbour's undoing showed a gain in r²SCAN, or by that fit one of over half its depth in a hybrid. No value is the fit's. A formation energy has the Fermi level at the same method's conduction edge, with the atoms at rest, counts O from ½O₂ and H from ½H₂, and has Kumagai and Oba's correction for a charge's images, as the mean over the cell's converged structures at that charge. The level is the Fermi level at which the lowest forms that were found at the two charges tie, wherever they lie in the cell. It's counted from that edge, so one in the gap is negative. Lengths, charges and harmonic wavenumbers are r²SCAN's. In, Ga and Zn count as bonded to O within 2.65, 2.35 and 2.5 Å, and to H within 2.45, 2.2 and 2.25. A bond to O is broken or made if it passes that by 0.15 Å on both sides.", "film's_making": "The film is modelled by 6 cubic, periodic and stoichiometric cells of 150 atoms, with no surface and no hydrogen of their own. A learned potential cooled each from a melt, at 30 K/ps from 1,900 to 700 K, at no pressure. Most compositions were cooled more slowly, but those like this one then tend to crystallise. 2 more of this film's cells were dropped for beginning to crystallise. r²SCAN relaxed the cells to zero pressure, though a cube keeps a shear stress of about 1 GPa, and aged them: it put a vacancy (neutral, and +2) or a proton at each O, or a hydride beside each metal atom, relaxed, undid that and relaxed again, and kept any form that was over 0.04 eV lower with no O–O or metal–metal bond. A wider search can still find lower ones. A sputtered or ALD film isn't made so, and its structure may differ.", "known_errors": "In six cells of different compositions, r²SCAN's search for the proton went on with more starts at every O and about 70% more hops, which lowered the lowest site in one, by 0.06 eV. An anneal by a learned potential, of 32 ps at up to 900 K, then led to a deeper site in two, by 0.12 and 0.18 eV (9 and 15% of the long-range barrier), or in all six, by up to 0.5, if changes that span the cell count. None of those cells was of lowered density. Some of a site's depth in a hybrid may be a gain of the film's that r²SCAN lacks. The remaining tests were of defects at single sites in such films. Forms in five compositions were relaxed again in cells eight times as large, in r²SCAN at the lower cutoff and with no new search. Some bare vacancies then gave their electrons to the band, and fell by 0.4 to 1.5 eV (30% of r²SCAN's gap or more), so the small cell can hold forms that a film wouldn't. They were all three neutral ones whose filled level lay within 0.3 eV of the conduction edge, three of 13 from there to 0.7, and seven of nine at +1 within 0.6, but none of 13 deeper forms. With electrons kept at the defect, 39 levels moved by 0.05 eV (root mean square; 4% of that gap), and 81 formation energies by 0.06, but 20 others, in which more than five atoms move over 0.5 Å, by 0.18 (15%). At the same structures, 16 r²SCAN levels differed in VASP by 0.04 eV, and 40 formation energies by 0.07 (root mean squares; 3 and 5% of the gap). From each method's conduction edge, 29 levels lay on average 0.57 eV higher in r²SCAN than in the RPA with G₀W₀'s edge, and 0.40 higher in HSE06 (19 and 14% of G₀W₀'s gap). DD-PBE0's and HISS's differed from the RPA's by 2 and 5% of it (root mean squares), though their gaps are 17% wider. Those tests were made before the hydroxyl was searched at −1. With about twice the starts its energy stayed within 0.05 eV at 17 of 24 sites, fell at six, by up to 0.3 eV (about 25% of r²SCAN's gap), and rose at one, by 0.4. A site then also starts from the whole cell's other minima, which lowered about one in eight, by a median of 0.3 eV and up to 1.2. Others may be missed by as much. In cells eight times as large, 20 forms with two electrons trapped beside one H were relaxed again too. Five of the nine whose filled level lay over r²SCAN's conduction edge or within 0.3 eV of it gave them to the band, but none of 11 deeper ones. With their electrons kept, their levels moved by 0.05 eV (root mean square; 3% of r²SCAN's gap). With the hydroxyl, 13 r²SCAN levels differed in VASP by 0.02 eV (2% of the gap), and 11 lay on average 0.57 eV over the RPA's, HSE06's 0.36 over, DD-PBE0's 0.04 under and HISS's 0.06 over (19, 12, 1 and 2% of G₀W₀'s gap). The correction for images puts its whole charge at the H, which by a model of two point charges lowers its level by about 0.02 eV.", "lab_check": "We found no measured thermodynamic level or formation energy of this defect in an amorphous film, so those and their trends with composition are unchecked. r²SCAN and HSE06 make H a shallow donor in crystalline ZnO, In₂O₃ and β-Ga₂O₃, as H or muonium is observed to be, while DD-PBE0 and HISS put its (+1/−1) level 0.3 eV under β-Ga₂O₃'s conduction edge. In dense amorphous InGaZnO₄ each method makes the lowest H⁺ stabler than the lowest H⁻ up to the conduction edge, in all eight cells, and in HSE06 no neutral atom was stable at any of 58 sites, as measured carriers and muons imply. A hydroxyl beside two trapped electrons, which was searched after that check, is stabler than the cell's lowest H⁺ at the edge in one of them in DD-PBE0 and HISS, and in none in r²SCAN or HSE06. With no bar set, H⁻'s filled level there (at the 50 or so sites where it stood out from the valence band) was on average 27% shallower in HSE06 than a measured state that grows with H but may be OH's, and 3 to 6% deeper in HISS and DD-PBE0. Five of hydrogen's harmonic wavenumbers in crystalline ZnO and In₂O₃ were 5.3% from measured ones in r²SCAN (root mean square, with the stretches' anharmonicity taken out), which just misses our bar of 5%. HSE06's gap of amorphous InGaZnO₄ is 21% under measured ones, and DD-PBE0's and HISS's are 8 to 9% over.", "cell": {"name": "cell 5", "atoms": "In12 Zn60 O78", "side_Å": 12.18, "film's_density_g/cm³": 5.92, "defects_per_cm³": "6e+20"}, "table_in_r²SCAN": {"columns": "the O and its metals; and at its lowest minimum, H's distances to that O and to the next in Å, the furthest move of an atom of the film in Å, and the energy. Energies are in eV, over the table's lowest.", "rows": ["72 InZn3 1.019 1.61 0.7 0.10", "73 Zn4 0.972 1.98 0.5 0.43", "74 Zn4 1.008 1.55 0.5 0.99", "75 InZn3 0.971 2.39 1.5 0.70", "76 Zn4 0.966 2.61 0.9 0.69", "77 Zn4 0.988 1.97 1.6 0.97", "78 InZn3 0.984 1.96 0.7 0.83", "79 In2Zn2 0.969 2.45 0.9 0.58", "80 InZn3 1.031 1.52 0.4 0.85", "81 Zn4 0.984 1.85 1.0 0.55", "82 Zn4 0.995 1.78 2.3 0.55", "83 Zn4 0.979 1.89 0.9 1.18", "84 Zn4 0.975 2.09 0.5 0.71", "85 In2Zn2 1.021 1.52 1.1 0.52", "86 Zn4 0.981 1.86 1.1 0.66", "87 In2Zn2 0.980 1.93 1.1 0.58", "88 In2Zn2 0.990 1.75 0.8 0.41", "89 Zn4 0.997 1.83 0.7 0.93", "90 Zn4 0.972 2.34 0.7 0.69", "91 In2Zn2 0.971 2.50 0.8 1.37", "92 In3Zn 1.002 1.72 1.9 0.21", "93 Zn4 1.008 1.64 0.7 0.99", "94 Zn4 0.984 1.83 0.8 0.27", "95 Zn4 0.997 1.70 0.5 0.83", "97 In2Zn3 0.973 2.25 0.6 0.88", "98 Zn4 0.968 2.36 0.9 0.98", "99 Zn4 0.976 2.01 1.1 0.38", "100 Zn4 0.985 1.85 0.4 1.12", "101 In2Zn3 0.978 2.01 1.3 0.75", "102 Zn4 0.969 2.19 0.5 0.88", "103 Zn4 0.998 1.64 0.9 0.69", "104 In2Zn2 0.975 2.12 1.3 0.60", "105 In2Zn 0.988 1.86 0.6 0.47", "106 InZn3 0.980 1.96 0.4 0.90", "107 InZn3 0.986 1.75 0.9 0.97", "108 InZn3 0.979 1.93 0.8 0.30", "109 InZn3 0.982 1.86 1.4 0.77", "110 InZn3 0.964 2.42 0.8 0.59", "111 Zn4 0.983 1.90 0.6 0.65", "112 InZn3 1.043 1.53 0.5 0.77", "113 InZn3 1.003 1.70 0.7 1.05", "114 Zn4 0.977 2.11 0.9 0.88", "115 In2Zn2 0.984 1.87 1.2 0.32", "116 Zn4 0.968 2.23 0.9 0.69", "117 Zn4 0.968 2.29 0.4 0.14", "118 Zn4 0.990 1.70 0.3 0.24", "119 In2Zn2 0.995 1.78 1.2 0.74", "120 In2Zn2 0.996 1.77 0.7 0.37", "121 Zn4 0.969 2.52 0.9 0.44", "122 Zn4 0.967 2.13 1.1 1.02", "123 In2Zn2 0.994 1.67 0.5 0.60", "124 InZn3 0.970 2.28 1.3 0.07", "125 Zn4 1.016 1.55 1.0 0.21", "126 InZn3 0.986 1.73 0.8 0.82", "127 In2Zn 0.975 2.43 0.6 0.91", "128 InZn3 0.975 1.94 1.0 0.53", "129 Zn4 0.975 2.09 0.6 0.86", "130 Zn4 0.985 1.82 1.0 0.62", "131 InZn2 1.019 1.60 0.8 0.44", "132 In2Zn3 0.992 1.69 0.8 1.24", "133 Zn4 0.967 2.49 1.2 0.13", "134 InZn2 1.011 1.54 0.7 0.00", "135 Zn4 0.998 1.73 0.7 0.01", "136 InZn3 0.972 2.17 0.5 0.52", "137 Zn5 0.985 1.83 0.7 0.85", "138 Zn4 0.972 2.23 1.1 0.68", "139 InZn3 0.983 1.88 0.4 1.08", "140 Zn4 0.985 1.81 1.0 0.46", "141 In3Zn 0.982 1.91 2.0 0.80", "142 InZn2 0.975 2.08 1.3 0.69", "143 In2Zn3 0.970 2.49 1.5 0.71", "144 Zn4 0.984 1.96 1.3 0.45", "145 InZn4 0.984 1.88 1.1 0.77", "146 InZn4 1.002 1.67 0.5 0.62", "147 In2Zn2 1.010 1.58 0.8 0.17", "148 Zn4 1.006 1.60 0.8 0.84", "149 In2Zn 1.025 1.50 1.1 0.38"], "mean_eV": 0.64, "standard_deviation_eV": 0.3, "mean_by_metals_eV": {"InZn2": "0.38 at 3 sites", "In2Zn2": "0.57 at 11 sites", "In2Zn": "0.59 at 3 sites", "Zn4": "0.65 at 35 sites", "InZn3": "0.68 at 16 sites", "In2Zn3": "0.89 at 4 sites"}}, "O_on_which_no_minimum_was_kept": {"In2Zn2": 1}, "cell's_gap_eV": {"r²SCAN": 1.04, "HSE06": 2.18, "DD-PBE0": 2.9, "HISS": 3.08, "HSE06, relaxed": 2.22}, "lowest_at_charge_+1": [{"site": "O 134 (InZn2)", "its_metals_in_the_perfect_film_(and_how_many_O_each_has)": "Zn at 1.94 Å (4 O), Zn at 1.95 Å (4 O), In at 2.15 Å (5 O)", "hydrogen_is": "a hydroxyl", "hydrogen": [{"nearest_O_Å": 1.011, "next_O_Å": 1.54, "between_those_O_Å": 2.54, "nearest_O's_metals": "Zn at 1.99 Å (4 O), Zn at 2.00 Å (4 O), In at 2.19 Å (5 O)", "Bader_charge_e": 0.63}], "H's_wavenumbers_cm⁻¹": [2765, 1122, 1099], "film's_change": {"furthest_move": "O by 0.73 Å", "move_over_0.5_Å": "1 O"}, "atoms_within_3.5_Å_xyz": "H 0.00 0.00 0.00; O 0.08 -0.55 0.85; O -0.04 1.10 -1.08; Zn 0.16 0.86 2.25; Zn -1.96 1.38 -0.92; Zn -0.17 -0.15 -2.59; In 1.58 2.09 -0.47; Zn 1.33 -2.07 1.21; O -2.67 0.09 0.61; In -1.69 -1.51 1.70; O 1.41 2.15 1.58; Zn -0.50 -2.92 -1.06; Zn -2.88 -1.09 -1.08; O -2.20 0.17 -2.42; O 2.10 -0.38 -2.50; O 1.54 -2.99 -0.53; O -2.17 -2.63 -0.05; O -0.15 -2.12 -2.76", "formation_energy_eV": {"r²SCAN": -1.14, "HSE06": -1.0, "DD-PBE0": -0.69, "HISS": -0.77, "HSE06, relaxed": -0.98}}, {"site": "O 135 (Zn4)", "its_metals_in_the_perfect_film_(and_how_many_O_each_has)": "Zn at 1.92 Å (4 O), Zn at 2.01 Å (4 O), Zn at 2.03 Å (4 O), Zn at 2.18 Å (5 O)", "hydrogen_is": "a hydroxyl", "hydrogen": [{"nearest_O_Å": 0.998, "next_O_Å": 1.73, "between_those_O_Å": 2.66, "nearest_O's_metals": "Zn at 1.99 Å (4 O), Zn at 2.15 Å (4 O), Zn at 2.18 Å (5 O)", "Bader_charge_e": 0.6}], "H's_wavenumbers_cm⁻¹": [3110, 1131, 981], "film's_change": {"furthest_move": "Zn by 0.69 Å", "move_over_0.5_Å": "1 Zn and 1 O", "bonds_broken": "1 Zn–O", "bonds_made": "2 Zn–O"}, "atoms_within_3.5_Å_xyz": "H 0.00 0.00 0.00; O 0.26 -0.96 -0.08; O -1.12 1.28 0.30; Zn -1.66 -1.49 -0.10; Zn 0.65 -1.06 2.03; Zn 0.40 -1.18 -2.25; Zn 0.18 2.40 1.19; O 0.51 1.10 -2.42; O 0.83 0.93 2.41; In -1.53 1.50 -1.74; Zn 2.07 1.55 -1.32; O -2.27 -0.56 -1.72; Zn -2.31 0.65 1.68; O 2.93 0.65 0.18; Zn 2.74 -1.34 -0.15; O 1.26 3.15 -0.37; O -2.76 -1.35 1.48; O 2.33 -1.97 1.70", "formation_energy_eV": {"r²SCAN": -1.13, "HSE06": -0.99, "DD-PBE0": -0.68, "HISS": -0.66, "HSE06, relaxed": -0.96}}, {"site": "O 135 (Zn4)", "its_metals_in_the_perfect_film_(and_how_many_O_each_has)": "Zn at 1.92 Å (4 O), Zn at 2.01 Å (4 O), Zn at 2.03 Å (4 O), Zn at 2.18 Å (5 O)", "hydrogen_is": "a hydroxyl", "hydrogen": [{"nearest_O_Å": 1.0, "next_O_Å": 1.71, "between_those_O_Å": 2.65, "nearest_O's_metals": "Zn at 2.00 Å (4 O), Zn at 2.12 Å (4 O), Zn at 2.22 Å (4 O), Zn at 2.50 Å (5 O)", "Bader_charge_e": 0.6}], "H's_wavenumbers_cm⁻¹": [3054, 1138, 990], "film's_change": {"furthest_move": "Zn by 0.71 Å", "move_over_0.5_Å": "1 Zn and 1 O", "bonds_broken": "1 Zn–O", "bonds_made": "1 Zn–O"}, "atoms_within_3.5_Å_xyz": "H 0.00 0.00 0.00; O 0.26 -0.96 -0.11; O -1.10 1.27 0.34; Zn -1.67 -1.48 -0.05; Zn 0.65 -1.05 2.08; Zn 0.37 -1.34 -2.19; Zn 0.18 2.40 1.25; In -1.55 1.51 -1.69; O 0.83 0.92 2.47; O -2.27 -0.55 -1.66; Zn 2.06 1.60 -1.26; O 0.51 1.56 -2.45; Zn -2.29 0.67 1.74; O 2.92 0.65 0.20; Zn 2.73 -1.33 -0.11; O -2.75 -1.34 1.54; O 1.27 3.20 -0.26", "formation_energy_eV": {"r²SCAN": -1.12, "HSE06": -0.98, "DD-PBE0": -0.67, "HISS": -0.67, "HSE06, relaxed": -0.96}}], "lowest_H⁻_at_charge_−1,_from_132_starts": [{"hydrogen_is": "H on metal", "hydrogen": [{"nearest_O_Å": 2.612, "its_metals": "In at 1.78 Å (5 O)", "Bader_charge_e": -0.41}], "H's_wavenumbers_cm⁻¹": [1551, 684, 516], "film's_change": {"furthest_move": "O by 1.26 Å", "move_over_0.5_Å": "2 O and 2 Zn", "bonds_broken": "1 In–O and 3 Zn–O", "bonds_made": "3 Zn–O"}, "atoms_within_3.5_Å_xyz": "H 0.00 0.00 0.00; In -1.07 1.22 -0.74; O 2.09 1.56 0.05; Zn 0.00 -2.39 1.17; O -1.73 -0.46 -2.06; In 2.00 0.65 -1.84; O 1.42 -1.35 1.99; O 0.40 -2.77 -0.81; Zn 1.00 2.32 1.45; Zn -2.54 -1.37 -0.48; O -0.97 2.47 1.31; O 0.33 1.99 -2.21; O -2.96 0.34 0.56; Zn 2.90 0.00 1.20; In -0.28 -1.87 -2.57; O -1.96 -2.29 1.14; O 3.13 -0.87 -0.59", "formation_energy_eV": {"r²SCAN": 0.93, "HSE06": 0.74, "DD-PBE0": 0.4, "HISS": 0.2, "HSE06, relaxed": 0.71}, "notes": ["It came from the search at a single site, whose runs are in that one's record.", "The film doesn't go back once this form is undone, but in r²SCAN stays 0.31 eV over where it began, which could hide a gain of its own."]}, {"hydrogen_is": "H on metal", "hydrogen": [{"nearest_O_Å": 2.619, "its_metals": "In at 1.77 Å (5 O)", "Bader_charge_e": -0.4}], "H's_wavenumbers_cm⁻¹": [1572, 678, 539], "film's_change": {"furthest_move": "O by 1.14 Å", "move_over_0.5_Å": "1 O and 2 Zn", "bonds_broken": "1 In–O and 2 Zn–O", "bonds_made": "2 Zn–O"}, "atoms_within_3.5_Å_xyz": "H 0.00 0.00 0.00; In -0.90 1.26 -0.87; Zn 0.13 -2.32 1.05; O 2.14 1.50 -0.05; O -1.58 -0.41 -2.18; Zn -2.38 -1.30 -0.59; O 1.56 -1.32 1.89; Zn 1.08 2.33 1.36; O 0.52 -2.71 -0.94; O -2.85 0.38 0.46; O -0.84 2.55 1.21; In 2.19 0.70 -1.96; O -1.83 -2.25 1.03; O 0.49 2.03 -2.32; Zn 3.06 0.03 1.07; In -0.14 -1.82 -2.71; Zn -2.49 -0.79 2.10; Zn 0.82 -0.29 3.35; O 3.29 -0.85 -0.72", "formation_energy_eV": {"r²SCAN": 1.02, "HSE06": 0.79, "DD-PBE0": 0.46, "HISS": 0.24, "HSE06, relaxed": 0.76}}, {"hydrogen_is": "H on metal", "hydrogen": [{"nearest_O_Å": 2.474, "its_metals": "Zn at 1.58 Å (2 O), In at 1.94 Å (5 O)", "Bader_charge_e": -0.42}], "H's_wavenumbers_cm⁻¹": [1766, 957, 672], "film's_change": {"furthest_move": "Zn by 1.16 Å", "move_over_0.5_Å": "2 Zn and 1 O", "bonds_broken": "3 Zn–O", "bonds_made": "2 Zn–O"}, "atoms_within_3.5_Å_xyz": "H 0.00 0.00 0.00; Zn 1.52 0.18 0.40; In -0.43 -1.56 -1.06; O -1.62 -1.69 0.79; Zn -1.43 -0.19 2.01; O -0.16 2.19 -1.18; O -2.11 -0.22 -1.57; Zn 0.03 2.58 0.74; O 1.64 -0.71 2.06; O 1.13 -0.81 -2.37; O -0.93 1.66 2.07; O 2.59 1.11 -0.85; In 1.24 1.42 -2.49; Zn -2.10 1.86 -1.44; Zn 0.39 -2.49 1.96; O 0.77 -3.10 0.14", "formation_energy_eV": {"r²SCAN": 1.04, "HSE06": 0.88, "DD-PBE0": 0.55, "HISS": 0.4, "HSE06, relaxed": 0.85}}], "level_(+1/−1)_with_H⁻_alone_at_−1,_from_the_conduction_edge_eV": {"r²SCAN": 1.04, "HSE06": 0.87, "DD-PBE0": 0.55, "HISS": 0.48, "HSE06, relaxed": 0.84}, "methods_agree_on_its_sign": true, "lowest_hydroxyls_beside_two_trapped_electrons_at_charge_−1,_from_405_starts": [{"hydrogen_is": "a hydroxyl", "hydrogen": [{"nearest_O_Å": 0.986, "next_O_Å": 1.8, "between_those_O_Å": 2.76, "nearest_O's_metals": "Zn at 2.02 Å (4 O), In at 2.21 Å (6 O), In at 2.42 Å (5 O)", "Bader_charge_e": 0.6}], "trapped_electrons": {"of_the_highest_filled_level": "Zn with 2 O has 19% (and gains 0.51 e), In with 5 O has 13% (and gains 0.39 e)", "closest_of_those_metals": "Zn–In at 2.60 Å, against 3.82 in the perfect film"}, "H's_wavenumbers_cm⁻¹": [3294, 930, 835], "film's_change": {"furthest_move": "Zn by 1.25 Å", "move_over_0.5_Å": "2 Zn and 2 O", "bonds_broken": "4 Zn–O", "bonds_made": "2 Zn–O"}, "atoms_within_3.5_Å_xyz": "H 0.00 0.00 0.00; O -0.11 0.82 -0.54; O 0.60 -1.15 1.26; Zn -0.78 -2.30 0.54; Zn 0.17 2.41 0.68; Zn 2.49 0.13 0.55; Zn -0.12 -0.12 2.74; O 2.43 -0.62 -1.21; In -1.96 1.59 -1.48; O -0.37 -2.51 -1.51; In 1.32 1.08 -2.47; O 0.62 1.76 2.49; Zn 1.61 -2.46 -1.31; O -1.84 2.76 0.53; O -2.07 0.16 2.75; O -2.72 -2.10 0.44", "formation_energy_eV": {"r²SCAN": 0.67, "HSE06": 0.49, "DD-PBE0": 0.19, "HISS": 0.23, "HSE06, relaxed": 0.45}, "notes": ["Here, in r²SCAN and HSE06, the highest filled level lies over the conduction edge or within 0.3 eV of it, so in a larger cell the band may take its electrons.", "It came from the search at a single site, whose runs are in that one's record.", "The film doesn't go back once this form is undone, but in r²SCAN stays 0.14 eV over where it began, which could hide a gain of its own."]}, {"hydrogen_is": "a hydroxyl", "hydrogen": [{"nearest_O_Å": 0.976, "next_O_Å": 1.99, "between_those_O_Å": 2.91, "nearest_O's_metals": "In at 2.14 Å (6 O), In at 2.33 Å (6 O), In at 2.40 Å (5 O)", "Bader_charge_e": 0.59}], "trapped_electrons": {"of_the_highest_filled_level": "Zn with 3 O has 17% (and gains 0.47 e), Zn with 3 O has 15% (and gains 0.48 e), Zn with 4 O has 8% (and gains 0.16 e)", "closest_of_those_metals": "Zn–Zn at 2.49 Å, against 2.96 in the perfect film"}, "H's_wavenumbers_cm⁻¹": [3504, 842, 824], "film's_change": {"furthest_move": "O by 3.27 Å", "move_over_0.5_Å": "4 O, 5 Zn and 1 In", "bonds_broken": "1 In–O and 10 Zn–O", "bonds_made": "4 In–O and 8 Zn–O"}, "atoms_within_3.5_Å_xyz": "H 0.00 0.00 0.00; O -0.41 0.18 -0.87; O 0.59 -1.07 1.56; Zn -0.71 -2.16 0.65; O 1.50 2.11 -0.35; Zn 2.42 0.53 0.84; O 2.51 -0.47 -0.88; In 1.32 1.06 -2.17; In -1.77 1.80 -1.22; O -0.17 -2.56 -1.23; Zn 0.51 2.74 1.27; In -0.91 -1.29 -2.70; Zn 1.80 -2.37 -0.97; O -1.48 2.77 0.81; O -2.65 -1.93 0.60; Zn -0.38 -0.95 3.24; O -2.46 0.11 -2.48", "formation_energy_eV": {"r²SCAN": 1.15, "HSE06": 1.14, "DD-PBE0": 0.83, "HISS": 0.97, "HSE06, relaxed": 1.11}, "notes": ["Here, in r²SCAN, the highest filled level lies over the conduction edge or within 0.3 eV of it, so in a larger cell the band may take its electrons.", "The film doesn't go back once this form is undone, but in r²SCAN stays 1.14 eV over where it began, which could hide a gain of its own."]}, {"hydrogen_is": "a hydroxyl", "hydrogen": [{"nearest_O_Å": 0.97, "next_O_Å": 2.57, "between_those_O_Å": 3.33, "nearest_O's_metals": "Zn at 2.08 Å (4 O), Zn at 2.08 Å (4 O), Zn at 2.11 Å (4 O)", "Bader_charge_e": 0.56}], "trapped_electrons": {"of_the_highest_filled_level": "Zn with 2 O has 12% (and gains 0.52 e), Zn with 3 O has 10% (and gains 0.36 e), Zn with 3 O has 9% (and gains 0.37 e)", "closest_of_those_metals": "Zn–Zn at 2.49 Å, against 3.27 in the perfect film"}, "H's_wavenumbers_cm⁻¹": [3644, 798, 713], "film's_change": {"furthest_move": "O by 3.05 Å", "move_over_0.5_Å": "4 O and 7 Zn", "bonds_broken": "1 In–O and 10 Zn–O", "bonds_made": "4 In–O and 6 Zn–O"}, "atoms_within_3.5_Å_xyz": "H 0.00 0.00 0.00; O 0.00 0.97 0.01; Zn -0.34 1.32 2.03; Zn 2.00 1.54 0.12; Zn -1.27 -2.21 0.28; O -0.02 -1.86 1.77; Zn -0.53 1.78 -1.86; O 2.36 -1.44 -0.43; Zn 0.85 -2.56 -0.99; Zn 1.93 -0.37 -2.11; O 2.15 0.61 1.85; Zn -2.80 0.95 -0.05; O -2.84 -1.01 0.35; In 2.14 -1.57 1.77; O -2.32 1.49 1.74; O 0.73 0.99 -3.09; O -2.43 1.49 -1.90", "formation_energy_eV": {"r²SCAN": 1.15, "HSE06": 1.11, "DD-PBE0": 0.79, "HISS": 0.84, "HSE06, relaxed": 1.07}, "notes": ["The film doesn't go back once this form is undone, but in r²SCAN stays 1.92 eV over where it began, which could hide a gain of its own."]}, {"hydrogen_is": "a hydroxyl", "hydrogen": [{"nearest_O_Å": 1.024, "next_O_Å": 1.5, "between_those_O_Å": 2.52, "nearest_O's_metals": "Zn at 1.93 Å (4 O), Zn at 2.14 Å (4 O), In at 2.26 Å (4 O), Zn at 2.40 Å (5 O)", "Bader_charge_e": 0.61}], "trapped_electrons": {"of_the_highest_filled_level": "In with 4 O has 19% (and gains 0.57 e), In with 4 O has 15% (and gains 0.53 e)", "closest_of_those_metals": "In–In at 2.85 Å, against 3.56 in the perfect film"}, "H's_wavenumbers_cm⁻¹": [2490, 1197, 1186], "film's_change": {"furthest_move": "O by 2.00 Å", "move_over_0.5_Å": "2 O and 2 Zn", "bonds_broken": "2 In–O and 2 Zn–O", "bonds_made": "3 Zn–O"}, "atoms_within_3.5_Å_xyz": "H 0.00 0.00 0.00; O 0.17 -0.97 -0.28; O -0.28 1.44 0.28; Zn -2.13 -0.92 0.42; Zn 1.69 1.64 0.21; Zn -1.28 1.60 -1.40; O -2.14 -0.21 -1.44; Zn 0.33 -2.43 0.97; Zn -0.75 -1.30 -2.19; O -1.13 -1.33 2.10; In 2.24 -1.19 -1.18; In 0.34 -0.04 2.81; O 2.30 0.98 -1.58; Zn -1.70 2.01 1.56; O 2.03 0.91 2.10; O 1.07 -1.49 -2.84; O -3.17 0.74 1.12", "formation_energy_eV": {"r²SCAN": 1.22, "HSE06": 1.03, "DD-PBE0": 0.71, "HISS": 0.87, "HSE06, relaxed": 1.01}}], "that_level_with_the_lower_of_H⁻_and_a_hydroxyl_beside_two_trapped_electrons_eV": {"r²SCAN": 0.91, "HSE06": 0.75, "DD-PBE0": 0.44, "HISS": 0.48, "HSE06, relaxed": 0.71}, "methods_agree_on_that_one's_sign": true, "note_on_it": "In r²SCAN and HSE06 it rests on a shallow trap, whose electrons the band may take in a larger cell.", "notes": ["The defect was undone at 52 minima of charge +1, and gains of up to 0.08 eV were added back at 46 of all 359."], "run_times": ["rough r²SCAN relaxations of a search, in our DFT code, 170 runs (150 to 151 atoms): 93 to 1,847 s each on 4 vCPUs (AMD EPYC, Intel Xeon).", "r²SCAN single points at the search's sites, with the search for lower states, in our DFT code, 4 runs (151 atoms): 22 to 72 s each on one H200.", "r²SCAN relaxation and single point, in our DFT code, 8 runs (150 to 151 atoms): 143 to 950 s each on 8 vCPUs (AMD EPYC, Intel Xeon).", "single points in HSE06, DD-PBE0, HISS, with the search for lower states, in our DFT code (151 atoms): 500 s on 16 vCPUs (AMD EPYC).", "HSE06 relaxation and single point, in our DFT code (151 atoms): 247 s on 16 vCPUs (AMD EPYC).", "single points in HSE06, DD-PBE0, HISS, with the search for lower states, in our DFT code, 9 runs (151 atoms): 36 to 55 s each on one H100.", "HSE06 relaxation and single point, in our DFT code, 4 runs (151 atoms): 20 to 30 s each on one H100.", "single points in HSE06, DD-PBE0, HISS, with the search for lower states, in our DFT code, 16 runs (150 to 151 atoms): 31 to 41 s each on one H200.", "HSE06 relaxation and single point, in our DFT code, 8 runs (150 to 151 atoms): 16 to 19 s each on one H200.", "rough r²SCAN relaxations of a search, in our DFT code (150 atoms): 45 s on 8 vCPUs (AMD EPYC).", "single points in r²SCAN, HSE06, DD-PBE0, HISS, with the search for lower states, in our DFT code (150 atoms): 86 s on one H200.", "single points in HSE06, with the search for lower states, in our DFT code (150 atoms): 28 s on one H200.", "r²SCAN relaxation and single point, in our DFT code, 7 runs (151 atoms): 10 to 14 s each on one H200.", "the whole cell's rough r²SCAN force constants, by finite differences, in our DFT code, 15 runs (151 atoms): 90 to 146 s each on one H200.", "r²SCAN saddle search and single point, in our DFT code, 8 runs (151 atoms): 12 to 17 s each on one H200.", "HSE06 saddle search and single point, in our DFT code, 8 runs (151 atoms): 20 to 41 s each on one H200.", "r²SCAN saddle search and single point, in our DFT code, 5 runs (151 atoms): 161 to 250 s each on 8 vCPUs (AMD EPYC).", "HSE06 saddle search and single point, in our DFT code, 5 runs (151 atoms): 23 to 37 s each on one H100.", "the whole cell's rough r²SCAN force constants, by finite differences, in our DFT code, 4 runs (151 atoms): 4,792 to 19,508 s each on 4 vCPUs (AMD EPYC, Intel Xeon).", "the molecule H₂ in each method, in our DFT code (2 atoms): 64 s on one H200.", "the whole cell's rough r²SCAN force constants, by finite differences, in our DFT code (151 atoms): 122 s on one H100.", "r²SCAN force constants by finite differences, in our DFT code, 12 runs (151 atoms): 277 to 880 s each on 8 vCPUs (AMD EPYC, Intel Xeon)."]}